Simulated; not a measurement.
{"molecule": "Ge(iPr)Cl3", "what": "The cross section and rate for the ionisation of trichloro(isopropyl)germane by electrons, with its polarisability, in the gas", "formula": "C3H7Cl3Ge", "ligands": {"iPr": "isopropyl"}, "about": "Each species is calculated as one molecule in vacuum, in its lowest form found. Molecules are chosen to fill series, and some have never been made.", "series": ["The ions of M(iPr)Cl3, in the gas", "The ions of GeCl3X, in the gas", "The ions of Ge(iPr)X3, in the gas"], "method": {"structure": "The lowest form found of the neutral, a singlet, from starts that the learned potential OrbMol-v2 proposed. It was relaxed in ωB97X-D3(BJ), in PySCF.", "cross_section": "The binary-encounter-Bethe (BEB) model of Kim and Rudd (Phys. Rev. A 50, 3954), a formula with no fitted constant, on the binding and kinetic energies of Hartree–Fock orbitals from PySCF 2.15.1. Those are in def2-TZVP. The level with the largest share (96%) of the orbital that ωB97X-D3(BJ)'s ion lacks is moved to ωB97M-V's vertical ionisation energy, as is any that lies above that, and the others keep Hartree–Fock's energies, which are often too deep. The rates depend strongly on those levels, so they're rougher than the peak. It's the total over all the ions that a collision gives, but leaves out excitation followed by autoionisation. Orbitals of like energies are listed together. Atoms beyond Ne have that basis uncontracted, and SBKJC core potentials, after Huo and Kim (Chem. Phys. Lett. 319, 576). Ionisation from those cores is left out.", "on_G₀W₀'s_levels": "The same sum, on ωB97X-D3(BJ)'s orbitals in that basis, with their binding energies from PySCF's G₀W₀ (density-fitted, by analytic continuation), and with no level moved. Each estimates a band of the photoelectron spectrum, without spin–orbit coupling, though beyond about 20 eV a real band often breaks up into satellites. Levels that DFT puts deeper than 40 eV only keep DFT's energies, and are marked so. A level's make-up is Löwdin's, in the free atoms' orbitals.", "dipole_and_polarisability": "ωB97M-V without its VV10 term, in PySCF, with all electrons in x2c-TZVPPall and diffuse functions. The polarisability is the electronic part alone, from the dipole in small static fields."}, "checks_against_measurements": ["On 13 measured peak cross sections of main-group molecules (etchants, CO2 and halides of Si, Ga, Ge and Sn), BEB on Hartree–Fock's levels is off by a mean of 1.54 Å² (20.6%), and it misses the limits that were set beforehand (20% in values, 50% in their differences, and 85% of those with the right sign). Its mean signed error is -9.8%, and its largest is 3.71 Å². Its differences between related molecules are 38% off, and 10 of the 11 that are clearly not zero have the right sign. On those 13, BEB on G₀W₀'s levels is off by 22.7%, and misses the limits too. On 7 more (alcohols, oxides of nitrogen and C2H2), which are too few to judge, the two are off by 12.5% and 20.6%, or 16.1% and 19.5% with a rough value for SiMe4.", "The rates, and the cross sections away from the peak, aren't checked.", "On 240 measured photoelectron bands up to 20 eV, of 50 small closed-shell molecules with no metal (matched in order), G₀W₀ is off by a mean of 0.24 eV (1.6%) and at most 1.0 eV, which passes the limit of 3% that was set beforehand. On 58 measured first bands of closed shells, many with heavy atoms, G₀W₀ is off by a mean of 0.15 eV (1.3%) and at most 0.5 eV, which passes the limit of 3% that was set beforehand. Radicals' aren't checked.", "On 16 measured polarisabilities (of hydrides, halides, three metallocenes and OsO4), ωB97M-V is off by a mean of 0.31 Å³ (3.6%), which passes the limit of 6% that was set beforehand, as do its trends. It had no case like this one, so this counts as unchecked."], "vertical_ionisation_energy_eV": {"ωB97M-V": 10.65, "PBE0-D3(BJ)": 10.36, "r²SCAN-D4": 10.12, "B2GP-PLYP-D3(BJ)": 10.62, "CCSD(T)": 10.79}, "Hartree–Fock_orbitals_[binding_eV,kinetic_eV,electrons]": [[11.6, 28.2, 2, "moved to the ionisation energy"], [12.6, 24.4, 6], [13.2, 22.9, 4], [13.9, 26.1, 4], [13.9, 33.1, 2], [14.8, 22.5, 4], [15.3, 26.0, 2], [16.1, 26.6, 2], [16.8, 22.9, 2], [17.5, 24.9, 2], [19.3, 19.7, 2], [22.6, 30.8, 2], [26.0, 35.0, 2], [29.4, 31.5, 2], [29.6, 15.2, 4], [30.8, 14.1, 2], [306.2, 435.9, 6]], "BEB_cross_section_Å²": {"12 eV": 0.166, "15 eV": 1.69, "20 eV": 6.25, "30 eV": 12.8, "50 eV": 18.2, "70 eV": 19.3, "100 eV": 18.7, "200 eV": 14.6, "500 eV": 8.42, "1000 eV": 5.06}, "its_peak": {"eV": 72, "Å²": 19.3}, "BEB_rate_coefficient_for_Maxwellian_electrons_m³_per_s": {"kT = 2 eV": {"value": 2.4e-16, "with_the_methods'_highest_and_lowest_ionisation_energies": [2.4e-16, 2.8e-16]}, "kT = 3 eV": {"value": 2.6e-15, "with_the_methods'_highest_and_lowest_ionisation_energies": [2.6e-15, 2.8e-15]}, "kT = 5 eV": {"value": 2.1e-14, "with_the_methods'_highest_and_lowest_ionisation_energies": [2.1e-14, 2.2e-14]}, "kT = 10 eV": {"value": 1.2e-13, "with_the_methods'_highest_and_lowest_ionisation_energies": [1.2e-13, 1.3e-13]}}, "on_G₀W₀'s_levels": {"G₀W₀_levels_[binding_eV,kinetic_eV,electrons,make-up]": [[11.0, 28.7, 2, "41% Cl 3p, 38% C 2p"], [11.8, 24.7, 6, "99% Cl 3p"], [12.4, 23.1, 4, "97% Cl 3p"], [12.9, 27.7, 2, "38% C 2p, 31% H 1s"], [13.0, 33.6, 2, "71% C 2p, 24% H 1s"], [13.1, 25.5, 2, "46% Cl 3p, 28% C 2p"], [13.9, 25.0, 2, "48% Cl 3p, 25% C 2p"], [14.1, 21.5, 2, "71% Cl 3p"], [14.4, 26.0, 2, "49% C 2p, 28% H 1s"], [15.0, 26.5, 2, "56% C 2p"], [15.7, 23.4, 2, "52% C 2p, 21% H 1s"], [16.2, 25.2, 2, "61% C 2p, 22% H 1s"], [17.8, 21.1, 2, "29% Cl 3p, 24% C 2p"], [20.3, 30.2, 2, "29% C 2s, 26% H 1s"], [23.0, 35.9, 2, "49% C 2s, 33% H 1s"], [24.9, 15.1, 4, "86% Cl 3s"], [25.4, 33.0, 2, "55% C 2s"], [26.3, 13.6, 2, "66% Cl 3s"], [280.2, 435.5, 6, "99% C 1s", "DFT's"]], "BEB_cross_section_Å²": {"12 eV": 0.178, "15 eV": 2.56, "20 eV": 7.82, "30 eV": 15.1, "50 eV": 20.8, "70 eV": 21.8, "100 eV": 20.8, "200 eV": 16.1, "500 eV": 9.2, "1000 eV": 5.51}, "its_peak": {"eV": 70, "Å²": 21.8}, "BEB_rate_coefficient_for_Maxwellian_electrons_m³_per_s": {"kT = 2 eV": 3.4e-16, "kT = 3 eV": 3.5e-15, "kT = 5 eV": 2.6e-14, "kT = 10 eV": 1.5e-13}, "agreement": "Its first level, at 10.97 eV, is 3% above ωB97M-V's vertical ionisation energy. Its peak is 13% above that on Hartree–Fock's levels, and its rate at kT = 3 eV is 33% above theirs."}, "in_ωB97M-V": {"dipole_moment_D": 3.11, "mean_polarisability_Å³": 16.1}, "atoms_in_ωB97X-D3(BJ)_Å": "Ge 0.000 0.000 0.000; C -0.333 -2.158 1.827; C -1.049 -1.493 0.649; C -1.337 -2.462 -0.501; H 0.637 -2.576 1.515; H -0.150 -1.449 2.650; H -0.944 -2.986 2.222; H -1.991 -1.035 0.995; H -0.403 -2.893 -0.897; H -1.864 -1.970 -1.332; H -1.965 -3.294 -0.145; Cl 1.888 -0.661 -0.742; Cl -0.979 1.029 -1.589; Cl 0.390 1.428 1.533", "run_times": ["ωB97X-D3(BJ) relaxations of a neutral species, with its vibrations, and its single points in four functionals and with spin–orbit coupling, and its ions at that structure, its Hartree–Fock orbitals and its dipole in small fields, in PySCF (14 atoms): 560 s on 8 vCPUs (AMD EPYC).", "ωB97X-D3(BJ) single points of a neutral and its cation, with the neutral's Hartree–Fock orbitals and G0W0 levels, in PySCF (14 atoms): 319 s on 8 vCPUs (AMD EPYC)."]}